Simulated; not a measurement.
{"formula": "Gd3Al5O12", "space_group": "Ia-3d", "property": "effective masses", "method": {"name": "r²SCAN without spin–orbit coupling or phonons, as the bare bands' conductivity masses, averaged over each edge's carriers at 300 K", "program": "The DFT code and BoltzTraP2 26.3.1", "known_error": "We have no test on magnets or on bands as narrow as its holes', whose masses depend strongly on the functional, and whose real carriers often hop as small polarons."}, "notes": ["The distance to the next band is the least at one k-point, among the states within 0.1 eV of the edge.", "The masses are averaged over magnetic domains.", "Spin–orbit coupling on its heavy atoms can change the masses markedly.", "The moments are held in their order, which a real crystal may have lost at 300 K. Another order, even of nearly the same energy, can halve or double a heavy mass.", "The remaining notes are on the crystal's structure and ground state.", "The gap in r²SCAN is typically 20 to 30% too narrow, by our tests.", "r²SCAN can choose the wrong magnetic order, or give one to a crystal that really has none."], "caution": "Some of these results are doubtful; see the notes after them.", "values": {"electron_mass_mₑ": 2.5, "electron_density_of_states_mass_mₑ": 1.9, "effective_density_of_conduction_states_at_300_K_per_cm3": 6.8e+19, "conduction_bottom_at": "Γ", "distance_to_the_next_conduction_band_of_its_spin_eV": 0.11, "hole_mass_mₑ": 19, "hole_density_of_states_mass_mₑ": 14, "effective_density_of_valence_states_at_300_K_per_cm3": 1.3e+21, "valence_top_at": "Γ", "distance_to_the_next_valence_band_of_its_spin_eV": 0.0}, "structure": {"cell": {"a": 12.107}, "sites": [["Gd", "24c", 0.125, 0, 0.25], ["Al", "16a", 0, 0, 0], ["Al", "24d", 0.375, 0, 0.25], ["O", "96h", 0.0317, 0.049, 0.6483]], "relaxed_in": "r²SCAN", "starting_structure": "a calculated one from the Materials Project"}, "ground_state": {"method": "r²SCAN", "program": "dft", "energy_above_hull_meV_per_atom": 0, "magnetic_order": "antiferromagnetic", "kind_of_order_is_decided_in_this_method": false}, "notes_on_the_results": {"notes": ["Three bands of one spin meet at the valence top.", "The conduction bottom may be gadolinium's empty 4f level, as it chiefly was in 13 of the 29 crystals with Gd and a gap over 4 eV whose edges we analysed. The electrons' masses then depend strongly on where that level falls, and in one repeat a second code's was nearly three times as heavy.", "The remaining notes are on the crystal's structure and ground state.", "The magnetic order is undecided, since the lowest states are too close to rank with confidence.", "The gap depends on the order: in r²SCAN and on the same k-points, another state, with a net moment of 7.0 μB per formula unit, has a gap that is 0.13 eV narrower."]}, "run_times": {"this_property": ["r²SCAN single point with band energies, 10 runs (80 atoms, 4×4×4 k-mesh, spin-polarised): from 86 s (bands at 1 k-point) to 7.0 min (bands at 108 k-points) on 16 vCPUs (AMD EPYC), summing to 47 min.", "BoltzTraP2, band interpolation and Boltzmann transport (80 atoms, 52 bands, 102 irreducible k-points): 6 s on 4 vCPUs (AMD EPYC).", "Together these used 13 vCPU-hours."]}}